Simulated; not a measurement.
{"formula": "TiSe2", "space_group": "P-3m1", "property": "the optical frequencies, with the atoms that move in each", "method": {"name": "lattice dynamics at Γ, starting from the crystal as relaxed in rVV10", "program": "VASP 6.6.1", "run_in": "rVV10", "as_run": ["VASP calculated the vibrations at Γ from displacements in rVV10, for the relaxed crystal."], "in_general": "The harmonic frequencies at the zone centre of the primitive cell are calculated in the ground state's own method and magnetic order, for a metal or an insulator. They leave out the longitudinal shift, anharmonicity and the rest of the zone, so they can't show that a crystal is stable. Against 15 or more crystals' measurements, r²SCAN's and HSE06's highest frequency was typically 2 or 3% off, more if soft. Our DFT code gives the force constants, or VASP the forces on displaced atoms, from which our own scripts take them. The scripts impose the crystal's symmetry and the acoustic sum rule, and find the modes."}, "notes": ["VASP calculated the vibrations at Γ from displacements in rVV10, for the relaxed crystal."], "values": {"lowest_optical_vibration_at_Γ_in_cm⁻¹": 111, "highest_vibration_at_Γ_without_the_longitudinal_shift_in_cm⁻¹": 279}, "structure": {"cell": {"a": 3.586, "c": 6.075}, "sites": [["Ti", "1a", 0, 0, 0], ["Se", "2d", "1/3", "2/3", 0.2553]], "relaxed_in": "rVV10", "starting_structure": "a measured one from the Crystallography Open Database"}, "notes_on_the_results": {"notes": ["Optical vibrations at Γ in cm⁻¹, each with the element that has the largest share of its kinetic energy: 111 (×2, 77% Ti), 132 (×2, 100% Se), 193 (100% Se), 279 (77% Ti).", "Each element's frequency in cm⁻¹, if one of its atoms moved in every primitive cell, all in step, with the other atoms held, as a root mean square over sites and directions: Ti 162 and Se 126. That leaves out the forces between an atom and its own copies, the nearest 3.6 Å away, so an atom that moved alone could be far faster. The root mean square of all the frequencies at Γ, with the three acoustic ones as zero, is 139 cm⁻¹."]}, "run_times": {"this_calculation": ["VASP, rVV10 forces in one displaced cell for Γ phonons, 3 runs (3 atoms, 3,564 k-points): 2.2 to 3.4 min each on 16 vCPUs (AMD EPYC), summing to 9.0 min."]}}